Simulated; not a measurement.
{"formula": "Tl3NdSm2S6", "space_group": "C2/m", "property": "relaxed structure and formation energy", "method": {"name": "r²SCAN+rVV10", "program": "our DFT code"}, "notes": ["A learned potential took the relaxation's first steps, and DFT finished it. No distortion of lower symmetry was looked for, except any that an order of spins or orbitals brings, so the crystal may be unstable against one.", "The values with spin–orbit coupling rest on a further run, with no atom moved. All the others leave it out. In our tests on six compounds, our DFT code and VASP differed by 0.01 eV per atom on average in the coupling's effect on the formation energy.", "The hull is built from a list of measured and predicted phases of these elements, in the same method. Most of those were relaxed by a learned potential and then loosely by DFT, which in a few left the potential's cell as it was.", "A label such as Tl1 counts that element's sites, in the structure's order.", "Our list of phases has no other structure of this formula, so none was compared.", "Nd and Sm are calculated as trivalent, with their 4f electrons held in the core, so those moments and levels are left out. Their PAW files are pslibrary's, regenerated with an added f projector that was set by agreement with VASP.", "Holding 4f in the core leaves false steps in formation energy from one lanthanide to the next. The energy above the hull mostly cancels these steps. A frozen 4f shell overstates the lanthanides' contraction. In our r²SCAN tests against measured cells, insulators' volumes were typically 2% too large with Pr or Nd and 1 to 2% too small with Dy to Tm, against 0.5% too large with Y, La or Lu. Sm's empty 4f level may really lie below the conduction band, and narrow the gap.", "The gap in r²SCAN+rVV10 is typically 20 to 30% too narrow, by our tests.", "Its values with spin–orbit coupling are our DFT code's without it, plus the changes that VASP finds in r²SCAN, since our DFT code can't add it with our PAW files that hold 4f electrons in the core."], "structure": {"cell": {"a": 7.106, "b": 12.309, "c": 7.805, "beta": 107.66}, "sites": [["Tl", "2a", 0, 0, 0], ["Tl", "4g", 0, 0.3339, 0], ["Nd", "2d", 0, 0.5, 0.5], ["Sm", "4h", 0, 0.1668, 0.5], ["S", "4i", 0.2314, 0, 0.7048], ["S", "8j", 0.2372, 0.3315, 0.7059]], "relaxed_in": "r²SCAN+rVV10", "before_relaxation": {"source": "a calculated one from the Alexandria database", "space_group": "C2/m", "cell": {"a": 7.18, "b": 12.436, "c": 7.876, "beta": 107.69}, "sites": [["Tl", "2a", 0, 0, 0], ["Tl", "4g", 0, 0.3335, 0], ["Nd", "2d", 0, 0.5, 0.5], ["Sm", "4h", 0, 0.1666, 0.5], ["S", "4i", 0.2309, 0, 0.7024], ["S", "8j", 0.2359, 0.3317, 0.703]]}}, "values": {"formation_energy_eV_per_atom": -1.698, "energy_above_hull_meV_per_atom": 0, "band_gap_eV": 1.76, "gap_is_direct": false, "least_direct_gap_eV": 2.3, "density_g_per_cm3": 6.38, "volume_Å3_per_atom": 27.11, "magnetic_order_without_4f_moments": "none", "formation_energy_with_spin_orbit_eV_per_atom": -1.662, "band_gap_with_spin_orbit_eV": 1.75, "least_direct_gap_with_spin_orbit_eV": 2.13, "dimensions_of_bonding": 3, "is_polar": false, "nearest_neighbours_Å": {"Sm–S": 2.81, "Nd–S": 2.84, "Tl–S": 3.21}, "neighbours": {"Tl1": "6 S (2 at 3.21 and 4 at 3.23 Å) [TlS₆ octahedron, angles 79 to 101°]", "Tl2": "6 S (2 at 3.21 and 4 at 3.23 Å) [TlS₆ octahedron, angles 79 to 102°]", "Nd": "6 S at 2.84 Å [NdS₆ octahedron, angles 86 to 94°]", "Sm": "6 S at 2.81 Å [SmS₆ octahedron, angles 86 to 93°]", "S1": "2 Sm at 2.81 Å, 1 Nd at 2.84 Å and 3 Tl (1 at 3.21 and 2 at 3.23 Å)", "S2": "2 Sm at 2.81 Å, 1 Nd at 2.84 Å and 3 Tl (1 at 3.21 and 2 at 3.23 Å)"}, "lowest_mixture_of_other_formulas": [{"formula": "TlSmS2", "space_group": "R-3m", "share_of_atoms": 0.667, "formation_energy_eV_per_atom": -1.707, "structure_is_from": "the Materials Project"}, {"formula": "TlNdS2", "space_group": "R-3m", "share_of_atoms": 0.333, "formation_energy_eV_per_atom": -1.681, "structure_is_from": "the Materials Project"}], "energy_above_that_mixture_meV_per_atom": 0}, "notes_on_the_results": {"notes": ["Through its 6 S, each Tl shares edges with 6 Tl, 2 Nd and 4 Sm, and corners with 2 Nd and 4 Sm. Through its 6 S, Nd shares edges with 6 Tl and 6 Sm, and corners with 6 Tl. Through its 6 S, Sm shares edges with 6 Tl, 3 Nd and 3 Sm, and corners with 6 Tl.", "The formation energy is relative to hcp Tl, double hcp Nd, rhombohedral Sm and orthorhombic S₈.", "No moments survive from a start with parallel spins.", "The band gap is indirect, from the zone-boundary point k = (0, 0, 0.5) to the zone-boundary point k = (0.5, 0.5, −0.5). The least direct gap lies at the zone-boundary point k = (0, 0, 0.5). Here k is in the reciprocal axes of the conventional cell.", "In VASP's r²SCAN, the gap with spin–orbit coupling is 1.80 eV, against 1.81 eV without it."], "on_the_method": {"known_error": "On compounds with a large volume per atom in our tests, it missed measured formation enthalpies by 0.06 eV per atom and volumes by 1.7% on average. Its competing phases and elements may have used any of our builds. Put on one zero, their energies agreed within 0.13 meV per atom in nine of ten, but about one magnetic run in fifty ended in another state."}}, "run_times": {"relaxation_and_ground_state": ["The learned potential PET-OMat, first guess at the structure, which DFT may not use (12 atoms): 8 s on 4 vCPUs (AMD EPYC).", "Our DFT code, r²SCAN+rVV10 single point (12 atoms, 30 k-points, spin-polarised): 19 s on 4 vCPUs (Intel Xeon).", "Our DFT code, r²SCAN+rVV10 relaxation, 2 runs (12 atoms): 5 s (30 k-points, 5 steps) and 12 s (135 k-points, 3 steps) on 16 vCPUs.", "Our DFT code, r²SCAN+rVV10 single point with band energies, 2 runs (12 atoms, 30 k-points): 8 s (bands at 29 k-points) and 10 s (bands at 78 k-points) on 16 vCPUs (Intel Xeon)."]}}